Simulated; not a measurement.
{"formula": "InSe", "space_group": "P6_3/mmc", "property": "surface energy and band edges", "of": {"face": "(0 0 0 1)", "termination": "Se, with In at 1.27 Å beneath it as cut"}, "method": {"name": "r²SCAN+rVV10 on a slab, with HSE06 for the band edges that are marked so", "program": "dft", "known_error": "In our tests on ten faces, ionisation energies were on average 0.4 eV off in HSE06 and 0.8 in r²SCAN, and up to 1.1 and 1.7 too low (MgO), and seven faces' affinities 0.3 and 0.4 eV off on average, and up to 0.9 and 1.2; the surface energy is untested."}, "notes": ["Those differ slightly, which adds to the error of any difference between the runs, and can by itself fail a check.", "Layers, chains or molecules can stay where the learned potential left them, with forces under the limit, so the outer atoms' moves are unsure.", "The cut breaks no bond between nearest neighbours.", "The slab is bare and stoichiometric. A learned potential (PET-OMat) chose its cut and starting positions, from which r²SCAN+rVV10 relaxed it, with its middle held. A reconstruction may have been missed."], "caution": "The crystal's structure or ground state is in some doubt; see the notes after the results.", "structure": {"cell": {"a": 4.017, "c": 16.931}, "sites": [["In", "4f", "1/3", "2/3", 0.1677], ["Se", "4f", "1/3", "2/3", 0.5928]], "relaxed_in": "r²SCAN+rVV10", "starting_structure": "a calculated one from the Materials Project", "slab": {"atoms": 16, "thickness_A": 33.9, "surface_cell": {"a": 4.02, "b": 4.02, "gamma": 120.0}}}, "values": {"surface_energy_J_per_m2": 0.13, "cleavage_energy_meV_per_A2": 15.9, "ionisation_energy_eV": 5.54, "electron_affinity_eV": 4.69, "ionisation_energy_hse06_eV": 5.74, "electron_affinity_hse06_eV": 4.54, "gap_at_face_eV": 0.85, "tensile_surface_stress_averaged_over_directions_N_per_m": 0.1, "outer_atoms_move_out_from_slab_middle_A": {"Se": 0.0}}, "measured": ["Measured on InSe (layered, R3m): electron affinity 4.45 eV (few layers)."], "ground_state": {"method": "r²SCAN+rVV10", "program": "dft", "energy_above_hull_meV_per_atom": 0, "magnetic_order": "none"}, "notes_on_the_results": {"notes": ["The remaining notes are on the crystal's structure and ground state.", "At its size, the gap in r²SCAN+rVV10 is typically 20 to 40% too narrow, by our tests, and can be under half the real one."]}, "run_times": {"this_property": ["The learned potential PET-OMat, first guess at the structure, which DFT may not use (8 atoms): 8 s on 4 vCPUs (Intel Xeon).", "The learned potential PET-OMat, screening and relaxations of candidate slabs (at most 128 atoms, 14 faces): 5.2 min on 16 vCPUs (AMD EPYC).", "r²SCAN+rVV10 relaxation in a fixed cell (8 atoms, 36 k-points, cell with vacuum, 4 steps): 16 s on 4 vCPUs (Intel Xeon Platinum 8259CL).", "r²SCAN+rVV10 relaxation in a fixed cell (16 atoms, 36 k-points, cell with vacuum, 2 steps): 7 s on 16 vCPUs (AMD EPYC).", "r²SCAN+rVV10 single point, 4 runs: from 5 s (8 atoms, 98 k-points) to 14 s (16 atoms, 49 k-points, cell with vacuum) on 4 vCPUs, summing to 37 s.", "r²SCAN+rVV10 single point with band energies (16 atoms, 49 k-points, bands at 16 k-points, cell with vacuum): 12 s on 16 vCPUs (AMD EPYC).", "r²SCAN+rVV10 single point with band energies (8 atoms, 98 k-points, bands at 1 k-point): 7 s on 4 vCPUs (AMD EPYC).", "HSE06 single point (8 atoms, 98 k-points): 27 s on 16 vCPUs (Intel Xeon).", "HSE06 single point (8 atoms, 16 k-points, cell with vacuum): 13 s on 16 vCPUs (AMD EPYC).", "Together these used 1.7 vCPU-hours."]}}